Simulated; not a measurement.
{"formula": "TlCaVF6", "space_group": "Imma", "property": "magnetic ordering temperature, exchange couplings and magnons", "method": {"name": "r²SCAN+U (U = 1 eV on V) fit to collinear orders' energies, with a classical Monte Carlo", "program": "The DFT code and UppASD 6.0.2", "known_error": "On oxides and fluorides with a U it was mostly too low, and came within a quarter of the measured ordering temperature for 7 of 9 in our first test but only 1 of 11 in a second, where it gave 0.1 to 2 times the measured one, and it was far too high for a ferromagnetic iodide."}, "notes": ["These values belong to the calculated collinear order, which may well not be the real one, and another order would have others.", "The couplings are from the energies of collinear orders, with the relaxed crystal held. 14 runs were made, in cells of up to 36 atoms. The k-meshes have 18 to 45 points.", "The model leaves out anisotropy, which can hold a collinear order against a small gain.", "The Curie–Weiss temperature is much rougher than an ordering temperature, and can have the wrong sign where couplings compete.", "A coupling's neighbours are the number of such pairs that an atom of its first site has, on average.", "With the same couplings, quantum spins S would have mean-field and Curie–Weiss temperatures (S + 1)/S times as large as these classical ones.", "With a U the couplings and magnons may still be too strong. Classical spins order too low, which can hide that in the temperature.", "The values leave out spin–orbit coupling.", "The remaining notes are on the crystal's structure and ground state.", "In our tests on five chlorides and bromides, the gap in r²SCAN with a U was up to 1.5 eV too narrow. We have tested no fluoride, whose gap may be several eV too narrow.", "r²SCAN+U can choose the wrong magnetic order, or give one to a crystal that really has none."], "caution": "Some of these results are doubtful; see the notes after them.", "structure": {"cell": {"a": 7.518, "b": 7.401, "c": 10.087}, "sites": [["Tl", "4e", 0, 0.25, 0.6446], ["Ca", "4c", 0.25, 0.25, 0.25], ["V", "4a", 0, 0, 0], ["F", "4e", 0, 0.25, 0.3642], ["F", "4e", 0, 0.25, 1.0724], ["F", "16j", 0.1801, -0.0282, 0.1314]], "relaxed_in": "r²SCAN+U (U = 1 eV on V)", "starting_structure": "a calculated one from the Alexandria database"}, "values": {"curie_temperature_K": null, "mean_field_temperature_K": null, "curie_weiss_temperature_K": 0.86, "model_keeps_the_order": false, "magnon_bandwidth_meV": null, "mean_spins_with_what_they_induce_μB": {"V": 2.0}, "chief_couplings": [{"pair": "V–V", "distance_Å": 3.7, "neighbours": 2, "J_meV": 0.18}, {"pair": "V–V", "distance_Å": 6.29, "neighbours": 4, "J_meV": -0.03}, {"pair": "V–V", "distance_Å": 7.3, "neighbours": 4, "J_meV": -0.01}]}, "ground_state": {"method": "r²SCAN+U", "program": "dft", "energy_above_hull_meV_per_atom": 41, "magnetic_order": "ferromagnetic", "kind_of_order_is_decided_in_this_method": false}, "notes_on_the_results": {"notes": ["They are fitted to E = −Σ J e·e over pairs of unit vectors, so a positive J favours parallel spins. There are 6 couplings, out to 7.5 Å, which take in those of longer bonds. Of the couplings, 3 are too small to tell from none, and taken as none. The fit misses the energies by 0.01 meV per spin, where those energies span 0.48 meV per spin. One of the orders lies 0.13 meV per spin below the calculated order.", "All of one atom's couplings add up to: V +0.22 meV.", "Cooled in UppASD, the model ends in another collinear order, 0.13 meV per spin below this order. That gain is 54.8% of the cooled state's energy. In that state the V–V pairs at 6.29 Å that are parallel in this order have a mean cosine of −1.00, and the V–V pairs at 7.30 Å that are parallel in this order have a mean cosine of −1.00.", "In a classical Monte Carlo (UppASD) the cooled state orders at 1.1 K, against 1.9 K in mean field. Since that state isn't the collinear order that was calculated, neither of its temperatures is given as a value.", "The remaining notes are on the crystal's structure and ground state.", "The crystal's relaxation moved far from the starting structure.", "The magnetic order is undecided, since the lowest states are too close to rank with confidence.", "The gap depends on the order: in r²SCAN+U and on the same k-points, another state, with opposed spins and no net moment, has a gap that is 0.07 eV wider."]}, "run_times": {"this_property": ["r²SCAN+U single point, 2 runs (18 atoms, 45 k-points, spin-polarised): 9 to 10 s each on 4 vCPUs (AMD EPYC).", "r²SCAN+U single point, 12 runs (36 atoms, spin-polarised): from 6 s (18 k-points) to 17 s (3×3×3 k-mesh) on 16 vCPUs, summing to 2.1 min.", "UppASD, classical Heisenberg Monte Carlo temperature scan with the model's ground state (2 spins and 10 couplings per cell, supercells of some thousands of spins): 33 s on 16 vCPUs (AMD EPYC).", "Together these used 44 vCPU-minutes."]}}